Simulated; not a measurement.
{"series": "Al between the atoms in GaAs, at each charge, as a scatterer of heat", "what_changes": "the charge", "about": "These values are gathered from the members' own records, and the series may have further members that aren't given here. A pair of members is compared in the methods that have both. The methods disagree on it if two put it in opposite orders, each by more than any stated margin, and it's otherwise too close to tell if one is within that margin. Signs are counted likewise. A percentage is null where the mean size is within the margin. Agreement between methods doesn't show that they're right.", "quantities": [{"quantity": "the thermal resistivity that 1e20 defects per cm³ add at 300 K, in m K/kW", "methods_and_checks": ["Each value is from VASP's force constants in that method, our T-matrix for one defect, and phono3py's Boltzmann equation, with our own sum over the three lowest branches. HSE06 and PBEsol take part of their force constants from r²SCAN, so the three aren't independent. Scattering by free carriers is left out, and for dopants that give them the measured added resistivity is typically four times r²SCAN's. For other impurities r²SCAN's is typically off by a factor of 1.6, either way. Both missed our pass mark of 1.5. Defects nearly always lower the conductivity, so the tally of signs says little here."], "members": [{"member": "a charge of +3", "r²SCAN": 13.8, "HSE06": 13.9, "PBEsol": 15.7}, {"member": "a charge of +1", "r²SCAN": 19.8, "HSE06": 17.5, "PBEsol": 18.2}], "agreement": {"all methods": {"on_each_member's_sign": {"agree": 2, "disagree": 0}, "on_each_pair's_order": {"agree": 1, "disagree": 0}}, "HSE06 against r²SCAN": {"on_each_member's_sign": {"agree": 2, "disagree": 0}, "on_each_pair's_order": {"agree": 1, "disagree": 0}, "mean_difference": -1.1, "mean_absolute_difference_as_percent_of_the_mean_size": 7.1, "mean_absolute_difference_in_changes_between_members_as_percent_of_their_mean_size": 40.0}, "PBEsol against r²SCAN": {"on_each_member's_sign": {"agree": 2, "disagree": 0}, "on_each_pair's_order": {"agree": 1, "disagree": 0}, "mean_difference": 0.15, "mean_absolute_difference_as_percent_of_the_mean_size": 10.4, "mean_absolute_difference_in_changes_between_members_as_percent_of_their_mean_size": 58.3}}}, {"quantity": "the fall in the conductivity, as a mean over directions, at 300 K with 1e20 defects per cm³, in per cent", "methods_and_checks": ["Each value is from VASP's force constants in that method, our T-matrix for one defect, and phono3py's Boltzmann equation, with our own sum over the three lowest branches. HSE06 and PBEsol take part of their force constants from r²SCAN, so the three aren't independent. Scattering by free carriers is left out, and for dopants that give them the measured added resistivity is typically four times r²SCAN's. For other impurities r²SCAN's is typically off by a factor of 1.6, either way. Both missed our pass mark of 1.5. Defects nearly always lower the conductivity, so the tally of signs says little here."], "members": [{"member": "a charge of +3", "r²SCAN": 37.4, "HSE06": 39.5, "PBEsol": 36.7}, {"member": "a charge of +1", "r²SCAN": 46.1, "HSE06": 45.1, "PBEsol": 40.2}], "agreement": {"margin": 1.0, "all methods": {"on_each_member's_sign": {"agree": 2, "disagree": 0}, "on_each_pair's_order": {"agree": 1, "disagree": 0}}, "HSE06 against r²SCAN": {"on_each_member's_sign": {"agree": 2, "disagree": 0}, "on_each_pair's_order": {"agree": 1, "disagree": 0}, "mean_difference": 0.55, "mean_absolute_difference_as_percent_of_the_mean_size": 3.7, "mean_absolute_difference_in_changes_between_members_as_percent_of_their_mean_size": 35.6}, "PBEsol against r²SCAN": {"on_each_member's_sign": {"agree": 2, "disagree": 0}, "on_each_pair's_order": {"agree": 1, "disagree": 0}, "mean_difference": -3.3, "mean_absolute_difference_as_percent_of_the_mean_size": 7.9, "mean_absolute_difference_in_changes_between_members_as_percent_of_their_mean_size": 59.8}}}]}